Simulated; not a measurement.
{"defect": "a vacancy of Si", "passivant": "H", "place": "3.0 Å into the Si from interface 1, the upper (001) face of Si under SiO₂", "stack": "HfO₂/SiO₂ on Si(001)", "series": ["H at one Si vacancy (at Si77, a vacancy of Si) in a stack of HfO₂/SiO₂ on Si(001), by the number of passivating atoms", "H, at the vacancy that Si77 leaves in a stack of HfO₂/SiO₂ on Si(001), and in stacks of the same bonding, by the channel's share of Ge"], "model": "The clean cell has 289 atoms and is 10.9 × 10.9 Å in the plane. It repeats 16 Å of Si, 6 Å of amorphous SiO₂, 10 Å of amorphous HfO₂ and 6 Å of amorphous SiO₂, with no vacuum. The cell is a periodic stack of 16 Å of Si(001), at its own r²SCAN lattice in the plane, and 10 Å of amorphous HfO₂, of about 9.5 g/cm³, with 6 Å of amorphous SiO₂ between them on each side. The channel's two faces have 24 Si–O and 4 Si–H bonds, and 2 Si–Si between their own atoms. The film has just enough oxygen to close every shell. The learned potentials NEP89 and PET-MAD melted the film and cooled it over about 160 ps, with restraints that kept the faces' chosen bonds, the layers and a small dipole, and kept it from crystallising. It was chosen from several such quenches for a clean gap and a weak field in the channel, in r²SCAN. r²SCAN made and undid 24 defects in it, to let it settle, and relaxed its atoms and its period. A real interface has many local structures, and this is only one model.", "method": "Plane-wave PAW DFT in our DFT code, with waves that fade out about a cutoff of 510 eV and end at 561, the one k-point (¼, ¼, ¼) and 0.01 eV of Gaussian smearing. The meta-GGA r²SCAN and the screened hybrid HSE06 each relaxed all the atoms, at a fixed lattice. The learned potential PET-MAD, which knows no charge, relaxed 68 starts of the bare defect and 44 with the passivant, and proposed their forms. Rough neutral single points, and then the relaxed states' orbitals, suggested which charges could be stable with the Fermi level between about -0.3 and 1.4 eV on HSE06's scale below. No charge past ±4 was tried, nor past ±2 in a cell that differs from the clean one only by an O atom or an added H. r²SCAN relaxed the likeliest forms, and any that were built by rule, with the charge +2, +1, 0, −1, −2, −3 or −4 when bare and +1, 0, −1, −2 or −3 with the passivant. In each charge that the bare defect or the passivated one held, it also relaxed any new form among the lowest two that another learned potential found from those forms and 32 or more distortions. For the bare and the passivated defect that search had two rounds, whose starts and forms are counted together, repeats included. The second had more and other distortions, and handed up to twice as many forms to r²SCAN. HSE06 relaxed the lowest of them, and further starts. Each charge's lowest state was then solved again with a free spin and a search for lower electronic states. A charge counts only if it stays at the defect, and its periodic images are removed by this study's own solution of Komsa and Pasquarello's model for layered dielectrics. The single points are only of the charges that HSE06 holds. So small a cell can't show a shallow level. A layer's band edges are calculated apart, in the same functional on a k-mesh, and lined up by the potential at its inner atoms. They are the bulk material's, and lack a thin layer's confinement, though a monolayer's are those of the lone sheet. A crystal's have r²SCAN's shift from spin–orbit coupling, which nothing else has, and a glass's lie in the tails of its bands. No energy has vibrations or temperature.", "known_errors": "Against 10 measured activation energies of H₂'s reaction with dangling bonds and of the H's loss, with zero-point terms, HSE06 was 0.35 eV off on average (16% of their size). That missed our marks, but beat predicting no change between like cases. The others' mean misses were: HISS 0.36 eV (17%), r²SCAN 0.39 eV (18%). At the Si and Ge of a channel, its barriers counted from H₂ in the gas were on average 0.33 eV too low (21%), and its energies to free an H atom 0.48 eV too high (18%). Some of the measured barriers count from H₂ dissolved in the oxide, which could move that first error by 0.1 eV (6%) either way. Those are all in Si, SiGe, SiC or SiO₂, and no other material's, passivant's or step's energy was checked. r²SCAN's anharmonic X–H stretches were on average 2.6% from 12 measured ones, some of them on free surfaces. That failed our check, as it did no better between like cases than predicting no change. Against 10 measured levels of dangling bonds at Si and SiC under SiO₂, HSE06 was 0.58 eV off on average (28% of the gap). That failed our check, as it did no better between like cases than predicting no change. On Si its +1/0 levels were on average 0.31 eV too low (28%), and its 0/−1 levels 0.13 eV too high (12%). On SiC those of a C adatom over a second-layer C, which may not be the measured centre, were 2.01 eV too high (62%). Against 46 measured levels of main-group defects in bulk crystals, placed in the middle of such stacks' channels, HSE06 gave a value for 43, and was 0.13 eV off on average (7% of the gap). That missed our marks, but beat predicting no change between like cases. Against 24 measured levels of transition metals placed likewise, HSE06 was 0.18 eV off on average (13% of the gap). That passed our check. Against 9 measured levels in insulators, which are less surely assigned, HSE06 gave a value for 7, and was 0.54 eV off on average (8% of the insulator's calculated gap), mostly too low. That missed our marks, but beat predicting no change between like cases. Against 36 measured valence offsets at insulators, HSE06 was 0.73 eV off on average (36% of their size), mostly too low. That missed our marks, but beat predicting no change between like cases. HSE06's isotropic hyperfine couplings were a median of 22% from 9 measured ones. That missed our marks, but beat predicting no change between like cases. This stack's HSE06 barrier for holes from Si into amorphous SiO₂, as a mean over its interfaces, is 0.61 eV (14%) under the median of 4 laboratories' measurements. This stack's HSE06 barrier for holes from amorphous HfO₂ into amorphous SiO₂, as a mean over its interfaces, is 0.54 eV (53%) under the median of 2 laboratories' measurements. This stack's HSE06 barrier for electrons from the valence edge of Si into amorphous SiO₂, as a mean over its interfaces, is 0.63 eV (15%) under the median of 2 laboratories' measurements. A 4×4 k-mesh moved r²SCAN's formation energies of seven defects by up to 0.03 eV (about 1%) in a stack on Si that is 12 Å wide, and a Si vacancy's by 0.18 eV (about 5%) in one of 11 Å. The search for forms had one round unless the method says two, and it can miss a lower one, above all in a glass. After one round, a harder search put some charge over 0.1 eV lower in r²SCAN in 18 of 70 random defects, by 0.55 eV on average (19% of those formation energies) and up to 1.3. After two, a third round did so in 8 of 50 others, by 0.47 eV on average (23% of those formation energies) and up to 1.0. A state with fewer than two unpaired electrons had our DFT code's light search for lower electronic states, and its standard one lowered none of 180 such states. In 139 defects, VASP's r²SCAN levels on the same structures differed by 0.02 eV on average (0.8% of the first layer's HSE06 gap). In 73 cases drawn at random, a wider search from another seed found a passivated form over 0.1 eV lower in r²SCAN for 21, by up to 3.44 eV (74% of its binding energy). In 69 cases, VASP's r²SCAN binding energy on the same structures differed by 0.03 eV on average (0.5%).", "notes": ["The lone interstitial: In HSE06's charge +1 it brings the new bonds Si47–H290 and Si52–H290. In HSE06's charge −1 it brings the new bond Si52–H290.", "Bare: In r²SCAN charge +1 lies 0.48 eV lower, by its relaxation alone, once the defect has moved to a site nearby, which isn't counted here.", "Bare: In r²SCAN charge 0 lies 0.45 eV lower, by its relaxation alone, once the defect has moved to a site nearby, which isn't counted here.", "Bare: In r²SCAN charge −1 lies 0.15 eV lower, by its relaxation alone, once the defect has moved to a site nearby, which isn't counted here.", "With the passivant: At a level outside the gap of Si, one of the two charges would in time give its carrier to those bands. It stays at the defect here, since this thin cell's gap is wider or its own atoms hold it.", "Bare: In a separate study of the same states, a cell of twice the area moved HSE06's level +1/0 by -0.19 eV (17% of the gap) and 0/−1 by +0.15 eV (13% of the gap). So the levels aren't converged to better than that."], "conventions": "Edges, levels and orbitals count from each functional's own valence edge of Si, where that layer comes nearest to the bare defect, though a lone interstitial inside that layer counts from the edge at its own place. A built-in field makes that edge vary with depth, which moves any energy that changes the charge. A binding energy is what it takes to remove the passivant, and a reaction energy is negative where passivation gives energy off. An energy at an edge or at mid-gap has the Fermi level there in Si, and each defect in its lowest held charge. Atoms keep their numbers in the clean stack, added ones follow those, and z runs across the layers. Each near atom is at its periodic image nearest the defect, so a bond may cross the cell's edge. An IAO charge is an atom's charge in our DFT code's intrinsic atomic orbitals.", "band_edges_eV": {"HSE06": {"Si": {"valence": 0.0, "conduction": 1.13}, "amorphous SiO₂": {"valence": -3.96, "conduction": 3.51}, "amorphous HfO₂": {"valence": -3.2, "conduction": 2.35}}, "HISS": {"Si": {"valence": 0.0, "conduction": 1.41}, "amorphous SiO₂": {"valence": -4.45, "conduction": 4.09}, "amorphous HfO₂": {"valence": -3.63, "conduction": 2.72}}, "TASK": {"Si": {"valence": 0.0, "conduction": 1.0}, "amorphous SiO₂": {"valence": -3.74, "conduction": 4.76}, "amorphous HfO₂": {"valence": -2.94, "conduction": 2.38}}, "r²SCAN": {"Si": {"valence": 0.0, "conduction": 0.76}, "amorphous SiO₂": {"valence": -3.36, "conduction": 3.0}, "amorphous HfO₂": {"valence": -2.68, "conduction": 1.76}}, "G₀W₀ from HSE06, in the bulk crystal, on HSE06's scale, with no like correction to the defect's levels": {"known_error": "G₀W₀'s edges aren't shown to be better than the hybrids'. It has no vertex terms or vibrations, its gap of Si is 1.41 eV, or 26% over the 1.12 measured at room temperature, and a start from r²SCAN made seven crystals' gaps 6 to 15% narrower.", "Si": {"valence": -0.55, "conduction": 0.86}}}, "binding_energy_eV": {"against a free H atom": {"with both in charge +1": {"HSE06": 3.34, "HISS": 3.41, "r²SCAN": 3.32}, "with both in charge 0": {"HSE06": 3.27, "HISS": 3.57, "r²SCAN": 3.35}, "with both in charge −1": {"HSE06": 3.13, "HISS": 3.19, "r²SCAN": 3.17}, "with both in charge −2": {"HSE06": 2.69, "HISS": 2.95}, "at the valence edge": {"HSE06": 3.34, "HISS": 3.41, "r²SCAN": 3.32}, "at mid-gap": {"HSE06": 3.27, "HISS": 3.57, "r²SCAN": 3.32}, "at the conduction edge": {"HSE06": 2.95, "HISS": 3.19, "r²SCAN": 3.09}}, "against interstitial H, as found at one place 6.5 Å into the Si": {"at the valence edge, where HSE06 gives that the charge +1": {"HSE06": 1.91, "r²SCAN": 2.01}, "at mid-gap, where HSE06 gives that the charge +1": {"HSE06": 2.4, "r²SCAN": 2.39}, "at the conduction edge, where HSE06 gives that the charge −1": {"HSE06": 1.97, "r²SCAN": 2.15}}}, "reaction_energy_at_mid-gap_eV": {"exchanging atoms with H₂ molecules": {"HSE06": -1.01, "HISS": -1.31, "r²SCAN": -0.99}}, "effect on the gap of Si": {"bare, it has a deep level in the gap; with the passivant, it has a deep level in the gap": ["HSE06", "HISS", "TASK", "r²SCAN"]}, "lowest_held_charges_as_the_Fermi_level_rises_through_that_gap": {"bare": {"HSE06": ["+1", "0", "−1", "−2"], "HISS": ["+1", "0", "−1"], "TASK": ["0", "−1", "−2"], "r²SCAN": ["+1", "0", "−1", "−2"]}, "passivated": {"HSE06": ["+1", "0", "−1"], "HISS": ["+1", "0", "−1"], "TASK": ["0", "−1"], "r²SCAN": ["+1", "0", "−1"]}}, "charge_transition_levels_eV": {"bare": {"−1/−2": {"HSE06": 0.95, "HISS": 1.42, "TASK": 0.68, "r²SCAN": 0.68}}, "passivated": {"+1/0": {"HSE06": 0.18, "HISS": 0.26, "TASK": 0.0, "r²SCAN": 0.02}, "0/−1": {"HSE06": 0.76, "HISS": 1.12, "TASK": 0.6, "r²SCAN": 0.53}, "−1/−2": {"HSE06": 1.39, "HISS": 1.66, "TASK": 1.29}}}, "agreement_of_the_functionals": {"spread_of_the_binding_energy_at_mid-gap": "0.30 eV, or 9% of HSE06's binding energy", "all_give_the_reaction_with_the_elements_one_sign": true}, "bare_at_mid-gap_in_HSE06": [{"charge": "0", "net_spin_moment_mu_B": 0, "atoms": [{"atom": "Si69", "bonds_angstrom": {"Si61": 2.363, "Si78": 2.389, "Si62": 2.548}, "bond_angles_degrees": [95.6, 102.5, 109.7], "iao_charge": 0.02, "iao_charge_in_the_clean_stack": 0.0}, {"atom": "Si82", "bonds_angstrom": {"Si74": 2.355, "Si93": 2.387, "Si90": 2.524}, "bond_angles_degrees": [92.3, 96.0, 98.5], "iao_charge": -0.14, "iao_charge_in_the_clean_stack": -0.1}, {"atom": "Si85", "bonds_angstrom": {"Si80": 2.373, "Si95": 2.409, "Si94": 2.531}, "bond_angles_degrees": [91.3, 100.0, 101.4], "iao_charge": -0.22, "iao_charge_in_the_clean_stack": -0.18}, {"atom": "Si66", "bonds_angstrom": {"Si63": 2.354, "Si76": 2.376, "Si58": 2.55}, "bond_angles_degrees": [96.9, 100.5, 109.4], "iao_charge": 0.03, "iao_charge_in_the_clean_stack": 0.01}], "distances_across_the_defect_angstrom": {"Si69–Si82": 2.84, "Si85–Si66": 2.88, "Si69–Si85": 3.51, "Si82–Si66": 3.54, "Si82–Si85": 3.54, "Si69–Si66": 3.64}, "largest_move_of_a_host_atom_angstrom": {"within 5 Å": 0.55, "beyond": 0.29}, "localised_orbitals": [{"eV": 1.09, "spin": "both", "filling": 0.0, "share_on_the_near_atoms": 0.67, "largest_shares": {"Si66": 0.17, "Si85": 0.16, "Si58": 0.06, "Si82": 0.04}}, {"eV": 1.23, "spin": "both", "filling": 0.0, "share_on_the_near_atoms": 0.64, "largest_shares": {"Si69": 0.17, "Si82": 0.13, "Si62": 0.07, "Si66": 0.05}}], "included_correction_for_periodic_images_eV": 0.0}], "passivated_in_HSE06": [{"charge": "+1", "net_spin_moment_mu_B": 0, "atoms": [{"atom": "H290", "bonds_angstrom": {"Si85": 1.487}, "iao_charge": -0.09}, {"atom": "Si69", "bonds_angstrom": {"Si61": 2.358, "Si78": 2.409, "Si62": 2.516}, "bond_angles_degrees": [97.3, 101.6, 111.3], "iao_charge": 0.0, "iao_charge_in_the_clean_stack": 0.0}, {"atom": "Si82", "bonds_angstrom": {"Si74": 2.347, "Si93": 2.403, "Si90": 2.514}, "bond_angles_degrees": [94.6, 96.1, 98.1], "iao_charge": -0.11, "iao_charge_in_the_clean_stack": -0.1}, {"atom": "Si85", "bonds_angstrom": {"H290": 1.487, "Si80": 2.354, "Si95": 2.354, "Si94": 2.363}, "bond_angles_degrees": [102.4, 104.6, 107.9, 110.3, 110.4, 120.2], "iao_charge": -0.09, "iao_charge_in_the_clean_stack": -0.18}, {"atom": "Si66", "bonds_angstrom": {"Si63": 2.306, "Si76": 2.327, "Si58": 2.336}, "bond_angles_degrees": [115.0, 115.0, 120.1], "iao_charge": 0.17, "iao_charge_in_the_clean_stack": 0.01}], "distances_across_the_defect_angstrom": {"Si69–Si82": 2.85, "Si82–Si66": 3.93, "Si82–Si85": 3.95, "Si69–Si85": 3.98, "Si69–Si66": 4.07, "Si85–Si66": 4.43}, "new_bonds_angstrom": {"Si85–H290": 1.49}, "largest_move_of_a_host_atom_angstrom": {"within 5 Å": 0.51, "beyond": 0.23}, "localised_orbitals": [{"eV": 0.4, "spin": "both", "filling": 0.0, "share_on_the_near_atoms": 0.62, "largest_shares": {"Si66": 0.36}}, {"eV": 1.06, "spin": "both", "filling": 0.0, "share_on_the_near_atoms": 0.63, "largest_shares": {"Si69": 0.19, "Si82": 0.14, "Si62": 0.07, "Si90": 0.05}}], "included_correction_for_periodic_images_eV": -0.1}, {"charge": "0", "net_spin_moment_mu_B": 1, "atoms": [{"atom": "H290", "bonds_angstrom": {"Si85": 1.488}, "iao_charge": -0.09}, {"atom": "Si69", "bonds_angstrom": {"Si61": 2.364, "Si78": 2.401, "Si62": 2.529}, "bond_angles_degrees": [96.4, 101.1, 110.9], "iao_charge": 0.03, "iao_charge_in_the_clean_stack": 0.0}, {"atom": "Si82", "bonds_angstrom": {"Si74": 2.354, "Si93": 2.401, "Si90": 2.511}, "bond_angles_degrees": [93.6, 95.9, 98.4], "iao_charge": -0.1, "iao_charge_in_the_clean_stack": -0.1}, {"atom": "Si85", "bonds_angstrom": {"H290": 1.488, "Si80": 2.354, "Si95": 2.354, "Si94": 2.359}, "bond_angles_degrees": [102.5, 104.1, 108.9, 109.4, 110.2, 120.8], "iao_charge": -0.09, "iao_charge_in_the_clean_stack": -0.18}, {"atom": "Si66", "bonds_angstrom": {"Si63": 2.323, "Si76": 2.347, "Si58": 2.352}, "bond_angles_degrees": [109.3, 109.9, 113.5], "iao_charge": -0.05, "iao_charge_in_the_clean_stack": 0.01}], "distances_across_the_defect_angstrom": {"Si69–Si82": 2.8, "Si82–Si66": 3.72, "Si69–Si66": 3.8, "Si82–Si85": 3.95, "Si69–Si85": 3.95, "Si85–Si66": 4.21}, "new_bonds_angstrom": {"Si85–H290": 1.49}, "largest_move_of_a_host_atom_angstrom": {"within 5 Å": 0.52, "beyond": 0.24}, "hirshfeld_spins": {"Si66": 0.48}, "hyperfine_couplings_MHz": [{"atom": "Si66", "isotope": "Si-29", "isotropic": -266.5, "principal_values": [-390.5, -204.7, -204.2]}, {"atom": "Si82", "isotope": "Si-29", "isotropic": -85.1, "principal_values": [-93.1, -82.6, -79.6]}, {"atom": "Si52", "isotope": "Si-29", "isotropic": -28.6, "principal_values": [-38.8, -23.9, -23.0]}, {"atom": "Si69", "isotope": "Si-29", "isotropic": 10.6, "principal_values": [9.2, 10.4, 12.3]}], "localised_orbitals": [{"eV": 0.0, "spin": "up", "filling": 1.0, "share_on_the_near_atoms": 0.46, "largest_shares": {"Si66": 0.2, "Si82": 0.04, "Si52": 0.03, "Si63": 0.03}}, {"eV": 1.09, "spin": "down", "filling": 0.0, "share_on_the_near_atoms": 0.65, "largest_shares": {"Si66": 0.28, "Si82": 0.08}}, {"eV": 1.34, "spin": "up", "filling": 0.0, "share_on_the_near_atoms": 0.61, "largest_shares": {"Si69": 0.18, "Si82": 0.13, "Si62": 0.08, "Si54": 0.05}}, {"eV": 1.42, "spin": "down", "filling": 0.0, "share_on_the_near_atoms": 0.62, "largest_shares": {"Si69": 0.16, "Si66": 0.1, "Si82": 0.1, "Si62": 0.06}}], "included_correction_for_periodic_images_eV": 0.0, "near_atoms_angstrom": {"H290": [0.27, 0.27, 0.4], "Si85": [1.18, 1.2, 1.11], "Si82": [-1.38, -1.73, 0.42], "Si69": [0.68, -1.74, -1.47], "Si66": [-1.75, 1.15, -1.9], "Si80": [2.38, 2.47, -0.47], "Si90": [-3.08, -0.49, 1.79], "Si94": [2.88, -0.03, 2.18], "Si95": [-0.07, 2.81, 2.3], "Si62": [2.12, -0.35, -3.01], "Si78": [2.34, -3.03, -0.31], "Si76": [-3.0, 2.53, -0.48], "Si63": [-0.37, 2.46, -3.23], "Si93": [-0.85, -3.45, 2.0], "O105": [2.34, -0.84, 3.49], "Si74": [-3.0, -2.96, -0.75], "Si61": [-0.35, -3.03, -3.17], "Si58": [-3.08, -0.24, -3.26], "O106": [-0.84, 2.44, 3.68]}}, {"charge": "−1", "net_spin_moment_mu_B": 0, "atoms": [{"atom": "H290", "bonds_angstrom": {"Si85": 1.49}, "iao_charge": -0.08}, {"atom": "Si69", "bonds_angstrom": {"Si61": 2.377, "Si78": 2.437, "Si62": 2.547}, "bond_angles_degrees": [94.6, 98.4, 107.1], "iao_charge": 0.08, "iao_charge_in_the_clean_stack": 0.0}, {"atom": "Si82", "bonds_angstrom": {"Si74": 2.363, "Si93": 2.39, "Si90": 2.493}, "bond_angles_degrees": [92.2, 96.3, 100.0], "iao_charge": -0.12, "iao_charge_in_the_clean_stack": -0.1}, {"atom": "Si85", "bonds_angstrom": {"H290": 1.49, "Si95": 2.354, "Si94": 2.355, "Si80": 2.356}, "bond_angles_degrees": [102.7, 103.6, 106.8, 109.6, 112.3, 121.7], "iao_charge": -0.09, "iao_charge_in_the_clean_stack": -0.18}, {"atom": "Si66", "bonds_angstrom": {"Si63": 2.329, "Si58": 2.372, "Si76": 2.397}, "bond_angles_degrees": [100.4, 103.0, 103.6], "iao_charge": -0.26, "iao_charge_in_the_clean_stack": 0.01}], "distances_across_the_defect_angstrom": {"Si69–Si82": 2.74, "Si69–Si66": 3.34, "Si82–Si66": 3.57, "Si69–Si85": 3.86, "Si82–Si85": 3.96, "Si85–Si66": 3.99}, "new_bonds_angstrom": {"Si85–H290": 1.49}, "largest_move_of_a_host_atom_angstrom": {"within 5 Å": 0.61, "beyond": 0.23}, "localised_orbitals": [{"eV": 0.51, "spin": "both", "filling": 1.0, "share_on_the_near_atoms": 0.63, "largest_shares": {"Si66": 0.27, "Si82": 0.08, "Si63": 0.04}}, {"eV": 1.65, "spin": "both", "filling": 0.0, "share_on_the_near_atoms": 0.46, "largest_shares": {"Si69": 0.13, "Si82": 0.08, "Si62": 0.06, "Si54": 0.04}}], "included_correction_for_periodic_images_eV": -0.08}, {"charge": "−2", "net_spin_moment_mu_B": 1, "atoms": [{"atom": "H290", "bonds_angstrom": {"Si85": 1.502}, "iao_charge": -0.05}, {"atom": "Si69", "bonds_angstrom": {"Si61": 2.355, "Si62": 2.387, "Si78": 2.421}, "bond_angles_degrees": [101.6, 103.8, 105.4], "iao_charge": -0.08, "iao_charge_in_the_clean_stack": 0.0}, {"atom": "Si82", "bonds_angstrom": {"Si90": 2.355, "Si74": 2.355, "Si93": 2.378}, "bond_angles_degrees": [93.0, 93.2, 103.3], "iao_charge": -0.34, "iao_charge_in_the_clean_stack": -0.1}, {"atom": "Si85", "bonds_angstrom": {"H290": 1.502, "Si94": 2.348, "Si80": 2.357, "Si95": 2.359}, "bond_angles_degrees": [101.6, 103.7, 106.1, 109.4, 116.8, 119.7], "iao_charge": -0.1, "iao_charge_in_the_clean_stack": -0.18}, {"atom": "Si66", "bonds_angstrom": {"Si63": 2.345, "Si58": 2.373, "Si76": 2.406}, "bond_angles_degrees": [101.6, 102.5, 103.0], "iao_charge": -0.17, "iao_charge_in_the_clean_stack": 0.01}], "distances_across_the_defect_angstrom": {"Si69–Si66": 3.34, "Si69–Si82": 3.38, "Si82–Si66": 3.6, "Si69–Si85": 3.85, "Si85–Si66": 3.86, "Si82–Si85": 3.86}, "new_bonds_angstrom": {"Si85–H290": 1.5}, "largest_move_of_a_host_atom_angstrom": {"within 5 Å": 0.29, "beyond": 0.1}, "hirshfeld_spins": {"Si69": 0.28, "Si66": 0.18, "Si78": 0.06, "Si76": 0.05}, "hyperfine_couplings_MHz": [{"atom": "Si69", "isotope": "Si-29", "isotropic": -520.5, "principal_values": [-583.6, -490.7, -487.1]}, {"atom": "Si66", "isotope": "Si-29", "isotropic": -317.0, "principal_values": [-353.0, -300.6, -297.3]}, {"atom": "Si76", "isotope": "Si-29", "isotropic": -42.4, "principal_values": [-55.0, -36.7, -35.5]}, {"atom": "Si78", "isotope": "Si-29", "isotropic": -24.9, "principal_values": [-38.1, -18.8, -17.7]}], "localised_orbitals": [{"eV": 0.01, "spin": "down", "filling": 1.0, "share_on_the_near_atoms": 0.53, "largest_shares": {"Si82": 0.1, "Si66": 0.08, "Si69": 0.07, "H290": 0.05}}, {"eV": 0.82, "spin": "up", "filling": 1.0, "share_on_the_near_atoms": 0.66, "largest_shares": {"Si82": 0.26, "Si66": 0.12, "H290": 0.05, "Si93": 0.05}}, {"eV": 0.96, "spin": "down", "filling": 1.0, "share_on_the_near_atoms": 0.66, "largest_shares": {"Si82": 0.24, "Si66": 0.13, "H290": 0.05, "Si93": 0.04}}, {"eV": 1.2, "spin": "up", "filling": 1.0, "share_on_the_near_atoms": 0.66, "largest_shares": {"Si69": 0.2, "Si66": 0.15, "Si76": 0.05, "Si78": 0.05}}], "included_correction_for_periodic_images_eV": -0.26}], "hydrogen's_vibrations_in_r²SCAN": {"charge": "0", "stretches_with_only_that_bond's_atoms_moving_per_cm": [{"bond": "Si85–H290", "length_angstrom": 1.487, "with_H": {"harmonic": 2158, "anharmonic_fundamental": 2065}, "with_D": {"harmonic": 1553, "anharmonic_fundamental": 1505}}], "harmonic_modes_of_its_H_with_all_other_atoms_held_per_cm": [529, 599, 2125], "their_zero_point_energy_eV": {"H": 0.202, "D": 0.143}}, "higher_forms_with_the_passivant": {"charge +1": {"r²SCAN": [{"eV_higher": 0.19, "net_spin_moment_mu_B": 0, "new_bonds_angstrom": {"Si82–H290": 1.49}}, {"eV_higher": 0.41, "net_spin_moment_mu_B": 0, "new_bonds_angstrom": {"Si66–H290": 1.49}}, {"eV_higher": 0.49, "net_spin_moment_mu_B": 0, "new_bonds_angstrom": {"Si69–H290": 1.49}}]}, "charge 0": {"r²SCAN": [{"eV_higher": 0.12, "net_spin_moment_mu_B": 1, "new_bonds_angstrom": {"Si82–H290": 1.49}}, {"eV_higher": 0.19, "net_spin_moment_mu_B": 1, "new_bonds_angstrom": {"Si66–H290": 1.49}}, {"eV_higher": 0.52, "net_spin_moment_mu_B": 1, "new_bonds_angstrom": {"Si69–H290": 1.49}}]}, "charge −1": {"r²SCAN": [{"eV_higher": 0.05, "net_spin_moment_mu_B": 0, "new_bonds_angstrom": {"Si66–H290": 1.48}}, {"eV_higher": 0.11, "net_spin_moment_mu_B": 0, "new_bonds_angstrom": {"Si82–H290": 1.51}}, {"eV_higher": 0.32, "net_spin_moment_mu_B": 0, "new_bonds_angstrom": {"Si69–H290": 1.48}}]}, "charge −2": {"r²SCAN": [{"eV_higher": 0.06, "net_spin_moment_mu_B": 1, "new_bonds_angstrom": {"Si66–H290": 1.48}}, {"eV_higher": 0.34, "net_spin_moment_mu_B": 1, "new_bonds_angstrom": {"Si69–H290": 1.48}}]}}, "charges_tried_and_not_held_with_the_passivant": {"HSE06": {"−3": "the charge or a change of bonds went elsewhere in the stack"}, "r²SCAN": {"−3": "the charge or a change of bonds went elsewhere in the stack"}}, "run_times": ["r²SCAN relaxation in our DFT code, 64 runs (288 to 290 atoms): 127 to 3,542 s each on 16 vCPUs (AMD EPYC, Intel Xeon).", "search of the defect's forms with the learned potential PET-MAD, 6 runs (288 to 290 atoms): 313 to 848 s each on 16 vCPUs (AMD EPYC, Intel Xeon).", "r²SCAN single point with a search for lower states in our DFT code, 4 runs (289 to 290 atoms): 184 to 279 s each on 32 vCPUs (AMD EPYC).", "r²SCAN rough single points on the proposed forms in our DFT code, 15 runs (288 to 290 atoms): 38 to 535 s each on 16 vCPUs (AMD EPYC, AMD EPYC 9R45, Intel Xeon, Intel Xeon 6975P-C).", "r²SCAN relaxation in our DFT code, 77 runs (288 to 289 atoms): 15 to 70 s each on one H100.", "relaxations with a learned potential, and not DFT, 24 runs (288 to 290 atoms): 6 to 14 s each on one shared H100.", "r²SCAN single point with a search for lower states in our DFT code, 13 runs (288 to 289 atoms): 20 to 56 s each on one H100.", "HSE06 relaxation in our DFT code, 4 runs (289 to 290 atoms): 290 to 1,132 s each on 32 vCPUs (AMD EPYC).", "HSE06 single point with a search for lower states in our DFT code, 10 runs (288 to 289 atoms): 66 to 117 s each on one H100.", "HSE06 relaxation in our DFT code, 12 runs (288 to 289 atoms): 26 to 129 s each on one H100.", "HISS single point with a search for lower states in our DFT code, 8 runs (288 to 289 atoms): 80 to 109 s each on one H100.", "HISS single point with a search for lower states in our DFT code (289 atoms): 100 s on one H200.", "TASK single point with a search for lower states in our DFT code, 8 runs (288 to 289 atoms): 20 to 34 s each on one H100.", "TASK single point with a search for lower states in our DFT code (289 atoms): 215 s on 32 vCPUs (AMD EPYC).", "r²SCAN displacements of hydrogen in our DFT code, which needed a larger machine: 2,805 s on 16 vCPUs (AMD EPYC 9755).", "r²SCAN displacements of hydrogen in our DFT code (289 atoms): 671 s on 32 vCPUs (AMD EPYC).", "HSE06 relaxation in our DFT code, 3 runs (290 atoms): 27 to 62 s each on one H200.", "HSE06 single point with a search for lower states in our DFT code, 3 runs (290 atoms): 68 to 81 s each on one H200."]}